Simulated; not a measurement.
{"formula": "Na5Ho4Si4O16F", "space_group": "I-4", "property": "band gap", "method": {"name": "HSE06, without phonons or spin–orbit coupling", "program": "our DFT code"}, "notes": ["HSE06's band edges were sought on its k-mesh, at points where the ground state's bands lie at or near their edges, and where its own levels pointed to a narrower gap. So a place that symmetry doesn't fix is usually taken from those bands, and is only rough.", "Real 4f levels can lie within the gap, and absorb light below it.", "Coordinates of k are in the reciprocal axes of the conventional cell.", "The remaining notes are on the crystal's structure and ground state.", "Ho is calculated as trivalent, with its 4f electrons held in the core, so their moment and levels are left out. Its PAW file is pslibrary's, regenerated with an added f projector that was set by agreement with VASP."], "structure": {"cell": {"a": 11.491, "c": 5.382}, "sites": [["Na", "2a", 0, 0, 0], ["Na", "8g", 0.0892, 0.3947, 0.4903], ["Ho", "8g", 0.1153, 0.8182, 0.4757], ["Si", "8g", 0.1041, 0.2469, 0.9886], ["O", "8g", 0.0333, 0.2063, 0.7412], ["O", "8g", 0.0489, 0.1852, 0.2331], ["O", "8g", 0.1102, 0.3878, 0.0169], ["O", "8g", 0.2036, 0.7629, 0.0693], ["F", "2b", 0, 0, 0.5]], "relaxed_in": "r²SCAN", "starting_structure": "a calculated one from the Materials Project"}, "values": {"band_gap_eV": 6.7, "gap_type": "indirect", "valence_top_at": "near k = (0, 0, 0.18)", "conduction_bottom_at": "Γ", "least_direct_gap_eV": 6.75, "least_direct_gap_at": "Γ"}, "ground_state": {"method": "r²SCAN", "program": "our DFT code", "energy_above_hull_meV_per_atom": 0, "band_gap_eV": 5.7, "magnetic_order_without_4f_moments": "none"}, "notes_on_the_results": {"notes": ["At their nearest, the two edges' k-points lie 0.21 Å⁻¹ apart."], "on_the_method": {"known_error": "In our tests on 19 crystals other than halides to which it gave over 6 eV, HSE06 missed the measured gap, mostly an edge of absorption, by 0.65 eV on average, and was usually too narrow."}}, "run_times": {"this_property": ["Our DFT code, HSE06 single point with band energies (30 atoms, 24 k-points, bands at 2 k-points): 2.0 min on 16 vCPUs (AMD EPYC)."]}}